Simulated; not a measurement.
{"formula": "Ta3B2P", "space_group": "P6_3/mmc", "property": "optical response and colour of a metal", "method": {"name": "r²SCAN", "program": "dft", "known_error": "In our tests on 21 metals, its reflectance near 633 nm missed the measured one by 4 percentage points in the median, but by 19 to 28 in copper, TiN and AuAl₂, and in an earlier test by 38 in VN."}, "notes": ["The spectrum is that of independent particles, without local fields or spin–orbit coupling. The free electrons' damping isn't calculated, but taken as 0.1 eV. The transitions between bands are smeared by 0.1 eV, and their lifetimes, which would smooth peaks and dips, are left out.", "A reflectance is a flat surface's at normal incidence, and the colour is that of its mirror reflection in daylight. They and ε are means over polarisations. The film is free-standing and has that mean ε, and the sunlight is AM1.5G. The sphere is far smaller than the wavelength, and a value for a range is a mean over photon energy.", "The lowest plasmon is taken as the first energy at which ε₁ rises through zero with an ε₂ under 2, or under 5 if that zero is sharp. The strongest peak of energy loss can lie far higher. Over 8 eV ε₁ often grazes zero, so the plasmon can be many eV wide, and another zero could have counted. Its energy hasn't been tested against measurement."], "values": {"unscreened_plasma_energy_of_free_electrons_eV": 2.76, "least_unscreened_plasma_energy_over_polarisations_eV": 2.29, "polarisation_of_plasmon_and_onset": "along c", "lowest_plasmon_eV": 22.75, "interband_onset_eV": null, "reflectance_percent": {"450 nm": 47, "550 nm": 49, "633 nm": 50, "650 nm": 50}, "permittivity_at_633_nm": {"ε1": 6.3, "ε2": 19}, "interband_ε2": {"0.5 eV": 53, "0.75 eV": 44, "1 eV": 37, "1.25 eV": 30, "1.5 eV": 25, "2 eV": 19, "3 eV": 17, "5 eV": 11}, "colour_CIELAB": {"L*": 75, "a*": 0, "b*": 2, "C*": 2}, "sunlight_absorbed_by_an_opaque_piece_percent": 47, "daylight_through_a_10_nm_film_percent": 24, "width_of_hyperbolic_range_eV": 0.0, "absorption_of_a_small_sphere_in_water_um2_per_um3": {"400 to 700 nm": 11, "700 to 1350 nm": 4.7}, "mean_interband_ε2_from_800_to_2500_nm": 37}, "structure": {"cell": {"a": 3.317, "c": 16.78}, "sites": [["Ta", "2a", 0, 0, 0], ["Ta", "4f", "1/3", "2/3", 0.1486], ["B", "4f", "1/3", "2/3", 0.5777], ["P", "2b", 0, 0, 0.25]], "relaxed_in": "r²SCAN", "starting_structure": "a calculated one from the Open Quantum Materials Database"}, "ground_state": {"method": "r²SCAN", "program": "dft", "energy_above_hull_meV_per_atom": 80, "magnetic_order": "none"}, "notes_on_the_results": {"notes": ["The free electrons' plasma energy is 2.76 eV (2.3 across c and 3.5 along c). The plasmon is given for light polarised along c, where the crystal conducts best. That polarisation's ε₁ first rises through zero at 0.55 eV, but with an ε₂ of 74 that is too damped to count as a plasmon. The lowest zero that is sharp, or has little loss, is the plasmon at 22.75 eV.", "For light polarised along c, the ε₂ of the transitions between bands is already over 1 at 0.3 eV, the lowest energy that is looked at, so no onset is given. A clear window, in which it stays under 1 just above the plasmon, is looked for only where the plasmon lies under 5 eV.", "At 633 nm, by axis, ε is 10 + 16i across c and −2.0 + 25i along c. Depending on the polarisation, it reflects 45% across c and 59% along c, a contrast of 14 points.", "The absorption of a small sphere of it in water has no strong, clear peak between 0.5 and 5 eV, but rises to 43 μm² per μm³ by 5 eV. The sphere's plasmon needs ε₁ near −3.5 and a small ε₂.", "From 4.44 eV to 5.21 eV, ε₁ is negative for one polarisation and positive for another, and that is the widest of several such stretches. But to count as hyperbolic it has to be larger in size than ε₂ in both, and no such range is 0.05 eV wide. Within that stretch it comes nearest at 4.70 eV, where ε is 1.8 + 13i across c and −1.8 + 13i along c."]}, "run_times": {"this_property": ["r²SCAN single point with independent-particle optics (12 atoms, 507 k-points, 132 bands, k·p interpolation between the k-points): 40 s on 4 vCPUs (AMD EPYC)."]}}